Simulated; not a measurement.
{"film": "amorphous GeSe₂", "gas": "HCl", "method": "Plane-wave PAW DFT in VASP 6.6.1, at Γ, in fixed periodic cells with one neutral molecule or atom of the gas. The learned potential PET-MAD-S 1.6, with D3, proposed the sites and paths, and chose the optimiser's steps. Any structure here was then relaxed on r²SCAN+rVV10's own forces, with a cutoff of 400 eV and VASP's standard PAW datasets for most non-metals. Those settings also gave the vibrations, and leave multiple bonds such as N₂'s about 1% too long. Energies are single points at those structures, with more accurate datasets and a cutoff of 600 eV, in r²SCAN+rVV10, rev-vdW-DF2, PBE0-D3(BJ) and r²SCAN. The last lacks long-range dispersion, and any of them may prefer another site or path than the first's. Spin is assumed to be absent. Energies have no zero-point or thermal term, unless they say so.", "cells": "The film is modelled by 6 periodic cells, with no surface, which were chosen from 10 for a low energy and a wide gap. First a learned NEP potential quenched them from the melt at a median of about 0.5 K/ps under 0.3 GPa, and the learned PET-MAD-S 1.6 annealed those. r²SCAN, in an earlier build of our DFT code, then aged each by keeping whichever of over 100 local disturbances lowered it, and r²SCAN+rVV10 relaxed it to zero stress. This case tried 5 of them, with their atoms relaxed again in VASP.", "check_against_measurements": "This case has no verdict of its own. r²SCAN+rVV10's medians, with zero-point energy, were compared with measurements by marks that were set beforehand. Plain, melt-quenched amorphous SiO₂ passes, against silica glass. For He, Ne, H₂, O₂, Ar and N₂ the barriers to diffusion are off by 0.11 eV (14%) on average, and the permeabilities, at 200 to 1,000 °C, by a factor of 5. With Kr too, the permeabilities' activation energies are off by 0.16 eV (19%). Ar's barriers are too high, and O₂'s and N₂'s too low. SiO₂ of ordinary density that was built by bond switching is too open: its permeabilities are about 30 times too high, and their activation energies just miss their mark of 25%. A looser set of four barriers to diffusion, whose real films may differ from these cells, is off by 44%, and misses its mark of 35%. He's in amorphous ZrSiO₄ is within 1%, and water's is too low by under 10% in SiO₂ and by about a quarter in porous SiCOH, but H₂'s in hydrogenated carbon is six times too high. Against membranes that probably have pores or defects, with no mark, the activation energies of He and H₂ in SiC:H are six to eight times too high, and in the most methylated SiCOH, He's is about 20% too high and CO₂'s a third of the measured one. So a deposited film may pass a gas far more easily than these cells do.", "known_errors": "These are of the barrier to permeation in r²SCAN+rVV10, with percentages of the values' mean size. A case's cells scatter by 0.42 eV (37%) on average, as a standard deviation, so a median of five is itself rough. In cells of 22 films, nearly all of light elements, eight k-points or single points in a second code (our DFT code) each moved it by under 0.01 eV (under 1%) on average. Relaxing at the final settings moved it by 0.02 eV (1%), mostly through one cell that fell by a fifth. In the learned potential, eight copies of the cell with one molecule lowered it by 0.04 eV (3%) on average, and by up to 0.12 eV, in the 20 that converged. A harder search from another seed gave the same value, to 0.03 eV, in 24 of 28 cells, a lower one in two, a higher one in one, and no path in one. ", "film_alone": {"atoms_in_a_cell": {"Ge": 34, "Se": 68}, "density_g_per_cm3": 4.17, "median_gap_at_Γ_eV": {"r²SCAN+rVV10": 1.17, "rev-vdW-DF2": 0.94, "PBE0-D3(BJ)": 2.36, "r²SCAN": 1.17}}, "definitions": "A cell's path is the lowest that was found on which the gas can go on without end, in any one direction, through the periodic film. A window is a narrow place between two voids, and a top is a maximum of the energy along a path. The barrier to permeation is the highest top's energy minus the free gas's, and is negative where the whole path lies below that. The barrier to diffusion is that top's energy minus the cell's lowest site's, for a gas that has come to equilibrium among the sites. The gas has to stay whole, with no new covalent bond, though it may bind to a metal's ion, and H₂O, NH₃, HF and H₂ to any cation. Nothing here includes pinholes, cracks, grain boundaries, pores wider than a cell or transport after a reaction, any of which can carry far more in a real film. The potential searched the windows, dropping any hop in which the gas reacts, and it alone shows that a path joins up. DFT converged those of its tops that could be the highest, and their rivals, and then relaxed to both sides of the highest. A ring is a loop of the film's bonds at that top. The gas is followed in straight lines from the top to the minima on both sides, and may cross the smallest ring well before or after the top, which counts only if that ring is still whole. A larger ring is also named if one was found around the gas at the top. A top's lowest vibration is taken for the one along the path, and is left out. The gas's vibrations are harmonic, with the film held. One whose force constant is negative or under 0.05 eV/Å² is listed as soft, and is raised to that wherever it's used. The film's strain energy is that of its atoms as they stand, with the gas taken away, minus the relaxed film's. Two of the film's atoms count as bonded up to 0.33 Å beyond their covalent radii's sum, but not a metal to a metal, Si or Ge, nor two cations that only share an edge. A bond is listed as broken or made only if their distance also changes by more than 0.5 Å.", "cells_with_a_value": 5, "doubts": ["Some of these results are doubtful; see the notes after them."], "median_barrier_to_permeation_eV": {"r²SCAN+rVV10": 0.51, "rev-vdW-DF2": 0.5, "PBE0-D3(BJ)": 0.4, "r²SCAN": 0.76}, "methods_with_dispersion_agree_on_that": {"on_the_sign": true, "spread_eV": 0.11, "as_a_percent_of_r²SCAN+rVV10's": 22}, "median_barrier_to_diffusion_eV": {"r²SCAN+rVV10": 0.88, "rev-vdW-DF2": 0.92, "PBE0-D3(BJ)": 0.88, "r²SCAN": 0.87}, "r²SCAN+rVV10's_medians_with_the_gas's_zero-point_energy_eV": {"permeation": 0.54, "diffusion": 0.88}, "rough_permeability": {"about": "By transition-state theory at each cell's highest top alone: (kT/h) × (q_top/q_gas) × exp(−E/kT) × L²/(3V) ÷ RT. E is the barrier to permeation with no zero-point energy, L the path's repeat and V the cell's volume. q_top is the partition function of the gas's vibrations there, less the lowest, and q_gas the free ideal gas's in a unit volume, both from the bottoms of their wells. Every method takes r²SCAN+rVV10's vibrations. For a dilute gas, the flux through a film is this times the difference in pressure, divided by the thickness. It leaves out other paths and tops, tunnelling, the film's own motion and any change in the film on heating. It's therefore uncertain by a power of ten at best, and by many where the barrier is high, the film is cold or the cells differ. At 25 °C the median cell's lowest site would be half full at about 1e4 Pa, above which the gas isn't dilute and this may not hold.", "median_log10_of_mol_per_m_s_Pa": {"25 °C": {"r²SCAN+rVV10": -24.2, "rev-vdW-DF2": -24.2, "PBE0-D3(BJ)": -22.9, "r²SCAN": -28.6}, "200 °C": {"r²SCAN+rVV10": -20.8, "rev-vdW-DF2": -20.9, "PBE0-D3(BJ)": -20.2, "r²SCAN": -23.6}, "400 °C": {"r²SCAN+rVV10": -19.1, "rev-vdW-DF2": -19.1, "PBE0-D3(BJ)": -18.7, "r²SCAN": -21.0}}, "r²SCAN+rVV10's_in_each_cell": {"25 °C": [-28.5, -24.6, -21.1, -24.2, -20.1], "200 °C": [-23.6, -21.2, -18.9, -20.8, -18.4], "400 °C": [-21.1, -19.5, -17.8, -19.1, -17.5]}}, "by_cell": {"cell 1": {"search": "The potential tried 81 windows and relaxed 128 hops among 161 sites, in 72,711 force calls. The path repeats after 14.3 Å. DFT was run at 5 of its 19 tops, and at 11 of rival paths. It found a dip beside the highest, and so searched on beyond that.", "highest_top": {"energy_above_the_free_gas_eV": {"r²SCAN+rVV10": 0.75, "rev-vdW-DF2": 0.66, "PBE0-D3(BJ)": 0.65, "r²SCAN": 1.01}, "r²SCAN+rVV10": {"it_is": "the highest of a few structures that were relaxed across the path, as no saddle converged near the proposed one", "zero-point_energy_above_the_free_gas's_eV": 0.04, "gas's_wavenumbers_per_cm": [130, 140, 420, 530, 2290], "gas's_bonds_Å": [1.325], "nearest_contacts_Å": "H···Se 2.20, Cl···Se 3.05, H···Ge 3.08, Cl···Se 3.22, H···Se 3.24, Cl···Se 3.33", "gas's_Bader_charge": -0.07, "from_its_centre_to_the_untouched_film's_nearest_atom_Å": 1.69, "film's_largest_move_Å": "Se 1.69", "film's_strain_energy_eV": 0.87, "part_of_that_which_stays_once_the_film_is_relaxed_without_the_gas_eV": 0.37, "film's_bonds_changed": "none", "gas's_atoms_from_its_centre_Å": "Cl 0.03 -0.02 0.00; H -1.13 0.59 0.17", "film's_atoms_within_4_Å_of_that_centre": "Se 0.46 0.50 2.97; Se 3.14 0.67 -0.52; Se -1.78 -2.06 -1.92; Se -2.58 1.98 1.06; Se 0.10 3.28 -1.14; Se 1.07 -0.58 -3.49; Se 0.17 -3.68 0.64; Ge -1.86 1.02 3.13; Ge 2.37 2.74 -1.36; Ge -1.28 -0.57 -3.65; Ge 0.09 -3.58 -1.66"}}, "barrier_to_diffusion_eV": {"r²SCAN+rVV10": 1.18, "rev-vdW-DF2": 1.1, "PBE0-D3(BJ)": 1.11, "r²SCAN": 1.19}, "the_step_across_that_top_in_r²SCAN+rVV10": {"gas's_move_Å": 0.5, "film's_largest_move_Å": 1.9, "top_above_the_minima_on_its_two_sides,_at_the_relaxations'_settings_eV": [0.0, 0.62]}}, "cell 2": {"search": "The potential tried 74 windows and relaxed 81 hops among 117 sites, in 48,397 force calls. The path repeats after 14.8 Å. DFT was run at 6 of its 14 tops, and at 4 of rival paths.", "highest_top": {"energy_above_the_free_gas_eV": {"r²SCAN+rVV10": 0.51, "rev-vdW-DF2": 0.5, "PBE0-D3(BJ)": 0.4, "r²SCAN": 0.76}, "r²SCAN+rVV10": {"it_is": "a converged saddle", "zero-point_energy_above_the_free_gas's_eV": 0.04, "gas's_wavenumbers_per_cm": [140, 200, 530, 570, 2220], "gas's_bonds_Å": [1.331], "nearest_contacts_Å": "H···Se 2.13, Cl···Se 2.98, H···Ge 2.99, H···Se 3.17, Cl···Se 3.17, Cl···Se 3.20", "gas's_Bader_charge": -0.1, "from_its_centre_to_the_untouched_film's_nearest_atom_Å": 2.49, "film's_largest_move_Å": "Se 0.84", "film's_strain_energy_eV": 0.53, "film's_bonds_changed": "none", "gas's_atoms_from_its_centre_Å": "Cl 0.02 0.02 0.02; H -0.83 -0.68 -0.73", "film's_atoms_within_4_Å_of_that_centre": "Se -1.94 0.36 2.23; Se 1.96 0.06 -2.49; Se 1.69 1.73 2.15; Ge -0.59 2.31 2.36; Se -1.55 -2.14 -2.09; Ge 0.32 -1.38 -3.40; Se -0.30 -3.80 -0.80"}}, "barrier_to_diffusion_eV": {"r²SCAN+rVV10": 0.97, "rev-vdW-DF2": 0.98, "PBE0-D3(BJ)": 0.89, "r²SCAN": 0.99}, "the_step_across_that_top_in_r²SCAN+rVV10": {"gas's_move_Å": 5.3, "film's_largest_move_Å": 1.0, "smallest_ring_found_that_the_gas_passes_through": "our search found none, but can miss a large one", "top_above_the_minima_on_its_two_sides,_at_the_relaxations'_settings_eV": [0.37, 0.98]}}, "cell 3": {"search": "The potential tried 72 windows and relaxed 57 hops among 92 sites, in 36,291 force calls. The path repeats after 14.5 Å. DFT was run at 4 of its 7 tops, and at 0 of rival paths. It found a dip beside the highest, and so searched on beyond that.", "highest_top": {"energy_above_the_free_gas_eV": {"r²SCAN+rVV10": 0.33, "rev-vdW-DF2": 0.38, "PBE0-D3(BJ)": 0.22, "r²SCAN": 0.57}, "r²SCAN+rVV10": {"it_is": "a converged saddle", "zero-point_energy_above_the_free_gas's_eV": 0.03, "gas's_wavenumbers_per_cm": [80, 190, 440, 500, 2170], "gas's_bonds_Å": [1.334], "nearest_contacts_Å": "H···Se 2.04, Cl···Se 3.16, H···Ge 3.25, Cl···Se 3.29, Cl···Se 3.35, H···Se 3.36", "gas's_Bader_charge": -0.11, "from_its_centre_to_the_untouched_film's_nearest_atom_Å": 2.19, "film's_largest_move_Å": "Se 1.35", "film's_strain_energy_eV": 0.54, "film's_bonds_changed": "none", "gas's_atoms_from_its_centre_Å": "Cl 0.00 -0.04 0.00; H 0.04 1.29 0.07", "film's_atoms_within_4_Å_of_that_centre": "Se -1.78 -2.61 -0.44; Se -1.06 -1.39 2.81; Se 0.23 3.30 -0.22; Se 2.33 -2.24 0.95; Se -0.09 1.35 -3.29; Se 0.59 -1.74 -3.25; Se 1.18 1.61 3.32; Se 3.47 1.94 0.36"}}, "barrier_to_diffusion_eV": {"r²SCAN+rVV10": 0.78, "rev-vdW-DF2": 0.86, "PBE0-D3(BJ)": 0.71, "r²SCAN": 0.79}, "the_step_across_that_top_in_r²SCAN+rVV10": {"gas's_move_Å": 5.2, "film's_largest_move_Å": 1.4, "smallest_ring_found_that_the_gas_passes_through": "Ge₁₃Se₁₄", "top_above_the_minima_on_its_two_sides,_at_the_relaxations'_settings_eV": [0.02, 0.79]}}, "cell 4": {"search": "The potential tried 74 windows and relaxed 123 hops among 137 sites, in 70,894 force calls. The path repeats after 19.5 Å. DFT was run at 7 of its 17 tops, and at 2 of rival paths.", "highest_top": {"energy_above_the_free_gas_eV": {"r²SCAN+rVV10": 0.51, "rev-vdW-DF2": 0.51, "PBE0-D3(BJ)": 0.5, "r²SCAN": 0.77}, "r²SCAN+rVV10": {"it_is": "a converged saddle", "zero-point_energy_above_the_free_gas's_eV": 0.03, "gas's_wavenumbers_per_cm": [110, 210, 470, 520, 2170], "gas's_bonds_Å": [1.335], "nearest_contacts_Å": "H···Se 2.02, H···Se 3.06, Cl···Se 3.14, H···Ge 3.21, Cl···Se 3.22, Cl···Se 3.34", "gas's_Bader_charge": -0.11, "from_its_centre_to_the_untouched_film's_nearest_atom_Å": 1.99, "film's_largest_move_Å": "Se 1.21", "film's_strain_energy_eV": 0.68, "film's_bonds_changed": "none", "gas's_atoms_from_its_centre_Å": "Cl 0.03 0.01 -0.02; H -0.94 -0.24 0.86", "film's_atoms_within_4_Å_of_that_centre": "Se 1.42 -0.44 2.79; Se 0.63 -0.03 -3.11; Se 1.80 2.68 0.19; Se -2.33 -0.66 2.27; Se 2.71 -0.04 -2.01; Ge 1.73 1.90 2.45; Se -3.22 -0.96 -1.54; Ge 0.22 -2.39 -3.17"}}, "barrier_to_diffusion_eV": {"r²SCAN+rVV10": 0.88, "rev-vdW-DF2": 0.92, "PBE0-D3(BJ)": 0.88, "r²SCAN": 0.87}, "the_step_across_that_top_in_r²SCAN+rVV10": {"gas's_move_Å": 4.2, "film's_largest_move_Å": 1.0, "smallest_ring_found_that_the_gas_passes_through": "Ge₁₃Se₁₃", "top_above_the_minima_on_its_two_sides,_at_the_relaxations'_settings_eV": [0.41, 0.11]}}, "cell 5": {"search": "The potential tried 71 windows and relaxed 30 hops among 83 sites, in 20,679 force calls. The path repeats after 14.8 Å. DFT was run at 3 of its 12 tops, and at 0 of rival paths.", "highest_top": {"energy_above_the_free_gas_eV": {"r²SCAN+rVV10": 0.25, "rev-vdW-DF2": 0.13, "PBE0-D3(BJ)": 0.22, "r²SCAN": 0.5}, "r²SCAN+rVV10": {"it_is": "a converged saddle", "zero-point_energy_above_the_free_gas's_eV": 0.03, "gas's_wavenumbers_per_cm": [120, 200, 550, 590, 2030], "gas's_bonds_Å": [1.348], "nearest_contacts_Å": "H···Se 2.03, Cl···Se 2.91, Cl···Se 3.10, H···Ge 3.12, H···Se 3.18, H···Ge 3.36", "gas's_Bader_charge": -0.1, "from_its_centre_to_the_untouched_film's_nearest_atom_Å": 2.49, "film's_largest_move_Å": "Se 0.60", "film's_strain_energy_eV": 0.4, "film's_bonds_changed": "none", "gas's_atoms_from_its_centre_Å": "Cl -0.02 0.02 -0.02; H 0.84 -0.61 0.80", "film's_atoms_within_4_Å_of_that_centre": "Se 0.09 1.97 -2.17; Se -1.79 -2.20 1.24; Se 2.33 -1.47 1.88; Ge 2.36 1.28 -2.39; Se 0.35 1.08 3.46; Se -3.78 0.33 -0.73; Se 3.51 1.65 -0.30; Ge 3.92 -0.61 0.32"}}, "barrier_to_diffusion_eV": {"r²SCAN+rVV10": 0.72, "rev-vdW-DF2": 0.59, "PBE0-D3(BJ)": 0.74, "r²SCAN": 0.72}, "the_step_across_that_top_in_r²SCAN+rVV10": {"gas's_move_Å": 6.3, "film's_largest_move_Å": 0.2, "smallest_ring_found_that_the_gas_passes_through": "Ge₁₀Se₁₀", "top_above_the_minima_on_its_two_sides,_at_the_relaxations'_settings_eV": [0.71, 0.58]}}}, "notes_on_the_results": {"doubts": ["Across cell 1's highest top the gas's centre moves only 0.5 Å, so there it only turns or shifts, and a lower path may avoid that.", "In r²SCAN+rVV10 the gas stops in a dip beside cell 1's highest top, and the top beyond that dip wasn't found, so the value is only a lower bound for that path.", "The search in cell 1 stopped at its limit, so a lower path is more likely to have been missed there.", "At cell 1's lowest site, the film has settled 0.18 eV below its first form, even with the gas taken out, so that energy counts from the settled film.", "In cell 2, r²SCAN+rVV10 confirmed no saddle at 1 of the path's tops, and slid well aside and below the proposal there, so the value may be too low.", "The search in cell 4 stopped at its limit, so a lower path is more likely to have been missed there."]}, "run_times": ["r²SCAN+rVV10 relaxation and vibrations of the free gas, in VASP (2 atoms): 303 s on 16 vCPUs (Intel Xeon).", "single points in r²SCAN+rVV10, then rev-vdW-DF2, then r²SCAN, then PBE0-D3(BJ), in VASP, 17 runs (2 to 104 atoms): 176 to 9,171 s each on 16 vCPUs (AMD EPYC, Intel Xeon).", "r²SCAN+rVV10 relaxation of the film alone, in VASP, 13 runs (102 atoms): 819 to 3,741 s each on 16 vCPUs (AMD EPYC, Intel Xeon).", "the search for sites and paths with the learned potential PET-MAD-S 1.6, 5 runs (104 atoms): 2,584 to 8,008 s each on 16 vCPUs (AMD EPYC, Intel Xeon).", "r²SCAN+rVV10 relaxation of the gas at a site, in VASP, 20 runs (104 atoms): 477 to 4,894 s each on 16 vCPUs (AMD EPYC, Intel Xeon).", "r²SCAN+rVV10 search for the saddle at a top, in VASP, 44 runs (104 atoms): 941 to 9,318 s each on 16 vCPUs (AMD EPYC, Intel Xeon).", "r²SCAN+rVV10 relaxations from both sides of the highest top, in VASP, 5 runs (104 atoms): 2,481 to 9,957 s each on 16 vCPUs (AMD EPYC, Intel Xeon).", "single points in r²SCAN+rVV10, in VASP, 10 runs (102 atoms): 774 to 1,622 s each on 16 vCPUs (AMD EPYC, Intel Xeon).", "r²SCAN+rVV10 vibrations of the gas in the held film, in VASP, 10 runs (104 atoms): 2,009 to 8,987 s each on 16 vCPUs (AMD EPYC, Intel Xeon)."]}